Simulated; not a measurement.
{"formula": "Rb2Na4P6O18·6H2O", "space_group": "P-1", "property": "relaxed structure and formation energy", "method": {"name": "r²SCAN", "program": "dft", "known_error": "On oxides and halides in our tests, it missed measured formation enthalpies by 0.07 eV per atom and volumes by 1% on average. Its competing phases and elements may have used any of our builds. Put on one zero, their energies agreed within 0.13 meV per atom in nine of ten, but about one magnetic run in fifty ended in another state."}, "notes": ["The hull is built from a list of measured and predicted phases of these elements, in the same method. Most of those were relaxed by a learned potential and then loosely by DFT, which in a few left the potential's cell as it was.", "The formation energy leaves out zero-point energy, which matters with so much hydrogen.", "A label such as Na1 counts that element's sites, in the structure's order.", "Our list of phases has no other structure of this formula, so none was compared.", "The gap in r²SCAN is typically 20 to 30% too narrow, by our tests."], "structure": {"cell": {"a": 7.542, "b": 8.612, "c": 9.719, "alpha": 66.01, "beta": 85.41, "gamma": 78.2}, "sites": [["Rb", "2i", 0.2523, 0.1475, 0.3828], ["Na", "2i", 0.1451, 0.471, 0.8582], ["Na", "2i", 0.4668, 0.2266, 0.7102], ["H", "2i", 0.1122, 0.3798, 0.6033], ["H", "2i", 0.1699, 0.5594, 0.5364], ["H", "2i", 0.2907, 0.0998, 0.0319], ["H", "2i", 0.3273, 0.7449, 0.5848], ["H", "2i", 0.4387, 0.2085, -0.0049], ["H", "2i", 0.5003, 0.3908, 0.3869], ["P", "2i", 0.0767, 0.8619, 0.2397], ["P", "2i", 0.2432, 0.8725, 0.7989], ["P", "2i", 0.2596, 0.6145, 0.1172], ["O", "2i", 0.022, 0.7701, 0.3993], ["O", "2i", 0.0853, 0.7344, 0.1543], ["O", "2i", 0.09, 0.9952, 0.8535], ["O", "2i", 0.1565, 0.7735, 0.7368], ["O", "2i", 0.1839, 0.4813, 0.0926], ["O", "2i", 0.1943, 0.4458, 0.6189], ["O", "2i", 0.2427, 0.9389, 0.2088], ["O", "2i", 0.334, 0.7456, 0.9614], ["O", "2i", 0.3363, 0.1945, 0.9503], ["O", "2i", 0.3821, 0.972, 0.7096], ["O", "2i", 0.406, 0.5659, 0.2289], ["O", "2i", 0.4381, 0.7162, 0.5347]], "relaxed_in": "r²SCAN", "before_relaxation": {"source": "a calculated one from the Materials Project", "space_group": "P-1", "cell": {"a": 7.637, "b": 8.806, "c": 9.868, "alpha": 66, "beta": 84.58, "gamma": 77.76}, "sites": [["Rb", "2i", 0.2457, 0.1475, 0.3802], ["Na", "2i", 0.1483, 0.4728, 0.8592], ["Na", "2i", 0.4703, 0.2218, 0.7135], ["H", "2i", 0.1199, 0.3821, 0.5986], ["H", "2i", 0.1829, 0.557, 0.5388], ["H", "2i", 0.2852, 0.098, 0.0297], ["H", "2i", 0.3436, 0.7408, 0.5958], ["H", "2i", 0.431, 0.2058, 0.0072], ["H", "2i", 0.4868, 0.3968, 0.3869], ["P", "2i", 0.0734, 0.8617, 0.2426], ["P", "2i", 0.2453, 0.8723, 0.7996], ["P", "2i", 0.2581, 0.6186, 0.1183], ["O", "2i", 0.0171, 0.7693, 0.4011], ["O", "2i", 0.0842, 0.7377, 0.1559], ["O", "2i", 0.0911, 0.9959, 0.8516], ["O", "2i", 0.161, 0.7742, 0.7374], ["O", "2i", 0.181, 0.4879, 0.0941], ["O", "2i", 0.2037, 0.4426, 0.6178], ["O", "2i", 0.2384, 0.9384, 0.211], ["O", "2i", 0.3335, 0.7478, 0.9621], ["O", "2i", 0.3346, 0.1944, 0.9552], ["O", "2i", 0.3848, 0.9696, 0.7101], ["O", "2i", 0.403, 0.5689, 0.2289], ["O", "2i", 0.449, 0.7115, 0.5394]]}}, "values": {"formation_energy_eV_per_atom": -1.9, "energy_above_hull_meV_per_atom": 34, "cohesive_energy_eV_per_atom": 4.45, "band_gap_eV": 5.9, "gap_is_direct": false, "least_direct_gap_eV": 5.96, "density_g_per_cm3": 2.49, "volume_Å3_per_atom": 11.76, "magnetic_order": "none", "dimensions_of_bonding": 3, "is_polar": false, "nearest_neighbours_Å": {"H–O": 0.97, "P–O": 1.48, "Na–O": 2.31, "Rb–O": 2.94}, "neighbours": {"Rb": "8 O at 2.94 to 3.42 Å [2 more O at 3.69 to 3.78 Å]", "Na1": "6 O at 2.36 to 2.76 Å [distorted NaO₆ trigonal prism]", "Na2": "6 O at 2.31 to 2.47 Å [NaO₆ octahedron, angles 77 to 103°]", "H1, H2, H3, H4 and H5": "1 O at 0.97 to 0.98 Å, facing 1 O at 1.78 to 1.95 Å (O–H···O 156 to 171°)", "H6": "1 O at 0.98 Å, facing 1 O at 1.73 Å (O–H···O 171°)", "P1, P2 and P3": "4 O at 1.48 to 1.62 Å", "O1": "1 P at 1.50 Å and 1 Rb at 3.03 Å", "O2": "2 P at 1.61 Å (129° apart) and 1 Na at 2.76 Å", "O3 and O8": "2 P at 1.60 to 1.62 Å (129 to 134° apart)", "O4 and O7": "1 P at 1.49 Å, 1 Na at 2.35 to 2.40 Å and 1 Rb at 2.94 to 3.22 Å", "O5": "1 P at 1.49 Å, 2 Na at 2.36 and 2.47 Å and 1 Rb at 3.08 Å", "O6 and O9": "2 H at 0.97 to 0.98 Å (104 to 106° apart) and 2 Na at 2.37 to 2.43 Å (Na–O–Na 92 to 94°)", "O10": "1 P at 1.48 Å, 1 Na at 2.41 Å and 2 Rb at 2.94 and 3.05 Å", "O11": "1 P at 1.48 Å and 1 Na at 2.47 Å", "O12": "2 H at 0.97 and 0.98 Å (102° apart), 1 Na at 2.31 Å and 2 Rb at 3.11 and 3.42 Å"}, "shortest_distances_of_other_pairs_Å": {"Na–Na": 3.49, "Rb–P": 3.76, "Rb–Na": 3.87}, "lowest_mixture_of_other_formulas": [{"formula": "NaH2PO4", "space_group": "P2_1/c", "share_of_atoms": 0.667, "formation_energy_eV_per_atom": -1.922, "structure_is_from": "the Materials Project"}, {"formula": "RbH2PO4", "space_group": "Fdd2", "share_of_atoms": 0.333, "formation_energy_eV_per_atom": -1.96, "structure_is_from": "the Materials Project"}], "energy_above_that_mixture_meV_per_atom": 34}, "measured": ["Measured at an unlisted temperature: a = 7.532 Å, b = 8.730 Å, c = 9.752 Å, α = 66.08°, β = 85.00° and γ = 77.71° (Acta Crystallographica C 47, 932, 1991; COD 1007194). The relaxed volume is 1.4% smaller. Only the cell is compared, since that entry's coordinates are uncertain.", "Measured: volume 11.93 Å³/atom (diffraction)."], "notes_on_the_results": {"notes": ["DFT reaches this structure both by itself and after a learned potential has taken the relaxation's first steps. No distortion of lower symmetry was looked for, except any that an order of spins or orbitals brings, so the crystal may be unstable against one.", "Through its 6 O, Na1 shares edges with 2 Na and 1 P, and corners with 3 P. Through its 6 O, Na2 shares an edge with 1 Na, and corners with 3 P. Through their 4 O, P1 and P2 each share corners with 2 Na and 2 P (P–O–P 129 to 134°). Through its 4 O, P3 shares an edge with 1 Na, and corners with 2 Na and 2 P (P–O–P 129 to 134°). That count leaves out Rb.", "The formation energy is relative to bcc Rb, bcc Na, H₂ molecules, black P (measured enthalpies usually start from red P or else from white P, which lies higher) and O₂ molecules.", "The relaxed crystal is itself among the listed phases, one from the Materials Project, and the Materials Project or the COD lists a sample in its space group.", "No moments survive from a start with parallel spins.", "The band gap is indirect, from a point near k = (−0.44, 0.06, 0.42) to Γ. The least direct gap lies at Γ. Here k is in the reciprocal axes of the conventional cell."]}, "run_times": {"relaxation_and_ground_state": ["The learned potential PET-MAD, first guess at the structure, which DFT may not use (48 atoms): 19 s on 4 vCPUs (Intel Xeon).", "r²SCAN single point, 3 runs (48 atoms): from 14 s to 22 s (both of those: 18 k-points, spin-polarised) on 16 vCPUs (AMD EPYC), summing to 57 s.", "r²SCAN relaxation, 2 runs (48 atoms): 17 s (12 k-points, 9 steps) and 21 s (18 k-points, 8 steps) on 16 vCPUs (AMD EPYC).", "r²SCAN single point with band energies, 2 runs (48 atoms, 18 k-points): 13 s (bands at 22 k-points) and 67 s (bands at 77 k-points) on 16 vCPUs (AMD EPYC).", "Together these used 48 vCPU-minutes."]}}